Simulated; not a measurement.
{"formula": "SrY(BO3)2", "space_group": "R-3", "property": "Bader charges", "method": {"name": "r²SCAN, with Bader's analysis of the density", "program": "our DFT code", "known_error": "In our tests on over 100 crystals, our DFT code's and VASP's mean charges of an element differed by 0.01 e in the median, and by about 0.3 e at most, in perchlorates, where our DFT code's match a calculation with all the electrons."}, "notes": ["A Bader charge is not an oxidation state: in a salt it's usually smaller, and in an alloy it also counts how the atoms share the space.", "Our own script averages the atoms' charges, and gives any maximum of the density on a bond between two like atoms of a non-metal or metalloid to those atoms.", "Electrons between the atoms, as in an electride, count as an atom's unless the density has a maximum there.", "The remaining notes are on the crystal's structure and ground state.", "r²SCAN can give a metal moments that are too large, or that the real one lacks, and can choose the wrong order."], "caution": "The crystal's structure or ground state is in some doubt; see the notes after the results.", "structure": {"cell": {"a": 5.124, "c": 17.568}, "sites": [["Sr", "3a", 0, 0, 0], ["Y", "3b", 0, 0, 0.5], ["B", "6c", 0, 0, 0.244], ["O", "18f", 0.0295, 0.2804, 0.2445]], "relaxed_in": "r²SCAN", "starting_structure": "a calculated one from the Alexandria database"}, "values": {"mean_charges_e": {"Sr": 1.7, "Y": 2.33, "B": 2.42, "O": -1.48}, "mean_basin_volumes_Å3": {"Sr": 17.3, "Y": 12.5, "B": 1.6, "O": 16.7}}, "ground_state": {"method": "r²SCAN", "program": "our DFT code", "energy_above_hull_meV_per_atom": 117, "magnetic_order": "ferromagnetic", "kind_of_order_is_decided_in_this_method": false}, "notes_on_the_results": {"notes": ["The remaining notes are on the crystal's structure and ground state.", "The magnetic order is undecided, since a rougher run with opposed spins, which are slight within the atomic spheres, ended near or below parallel spins and wasn't followed up.", "The crystal's carriers and moments are those of holes in its anions' p bands. A functional without exact exchange spreads such holes too far, and so can a hybrid on the same symmetric structure. A real crystal would probably trap them, on single anions or in bonds between two, and not be a magnetic metal."]}, "run_times": {"this_property": ["Our DFT code, r²SCAN single point with Bader charges (10 atoms, 700 k-points, spin-polarised): 21 s on 16 vCPUs (AMD EPYC)."]}}